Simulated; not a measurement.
{"formula": "OsB2", "space_group": "Pmmn", "property": "the elastic constants, and the bulk, shear and Young's moduli", "method": {"name": "small strains, starting from the crystal as relaxed in optB88-vdW", "program": "VASP 6.6.1", "run_in": "optB88-vdW", "as_run": ["VASP strained the relaxed crystal, in optB88-vdW."], "in_general": "The cell is strained slightly along each independent direction, its atoms are relaxed, and the elastic constants are read from the stresses, in the ground state's own method and magnetic order. The moduli are Hill's means for a dense polycrystal at 0 K. They say how a perfect crystal gives at first, and nothing of when it yields or breaks. Our DFT code, VASP or ABINIT gives the forces and stresses, and our own scripts fit the constants to them. Outside our DFT code they also relax the atoms, and they correct VASP's stress for its cutoff."}, "notes": ["VASP strained the relaxed crystal, in optB88-vdW."], "values": {"bulk_modulus_in_GPa": 303, "shear_modulus_in_GPa": 163, "Young's_modulus_in_GPa": 414}, "structure": {"origin_choice": 2, "cell": {"a": 2.894, "b": 4.708, "c": 4.102}, "sites": [["Os", "2a", 0.25, 0.25, 0.1557], ["B", "4e", 0.25, 0.0568, 0.6388]], "relaxed_in": "optB88-vdW", "starting_structure": "a measured one from the Crystallography Open Database"}, "notes_on_the_results": {"notes": ["Elastic constants in GPa (atoms relaxed under strains of about 2%, x along a and y in the plane of a and b): C₁₁ = 526, C₁₂ = 168, C₁₃ = 123, C₂₂ = 554, C₂₃ = 185, C₃₃ = 723, C₄₄ = 180, C₅₅ = 75.2, C₆₆ = 186.", "A polycrystal, by Hill's mean: bulk modulus 303 GPa, shear modulus 163 GPa, Young's modulus 414 GPa, Poisson's ratio 0.27."]}, "run_times": {"this_calculation": ["The learned potential PET-OMat, finite-difference Hessian to precondition DFT's relaxation, 6 runs (6 atoms): 14 to 15 s each on 4 vCPUs (AMD EPYC), summing to 87 s.", "VASP, optB88-vdW relaxation in a fixed cell for the elastic constants, 6 runs (6 atoms, 5,865 k-points): from 17 min (3 steps) to 31 min (4 steps) on 16 vCPUs, summing to 2.2 h.", "Together these used 35 vCPU-hours."]}}